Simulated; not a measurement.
{"formula": "Cr2MnCo", "space_group": "F-43m", "property": "optical response and colour of a metal", "method": {"name": "r²SCAN", "program": "dft", "known_error": "In our tests on 21 metals, its reflectance near 633 nm missed the measured one by 4 percentage points in the median, but by 19 to 28 in copper, TiN and AuAl₂, and in an earlier test by 38 in VN."}, "notes": ["The spectrum is that of independent particles, without local fields or spin–orbit coupling. The free electrons' damping isn't calculated, but taken as 0.1 eV. The transitions between bands are smeared by 0.1 eV, and their lifetimes, which would smooth peaks and dips, are left out.", "A reflectance is a flat surface's at normal incidence, and the colour is that of its mirror reflection in daylight. They and ε are means over polarisations. The film is free-standing and has that mean ε, and the sunlight is AM1.5G. The sphere is far smaller than the wavelength, and a value for a range is a mean over photon energy.", "These are the figures of the magnetic order that is given, and can change much with that order. The plasma energy and colour can be far off if the moments are false.", "The lowest plasmon is taken as the first energy at which ε₁ rises through zero with an ε₂ under 2, or under 5 if that zero is sharp. The strongest peak of energy loss can lie far higher. Over 8 eV ε₁ often grazes zero, so the plasmon can be many eV wide, and another zero could have counted. Its energy hasn't been tested against measurement.", "The remaining notes are on the crystal's structure and ground state.", "r²SCAN puts the magnetic metals Cr, Fe and Co too low in energy beside many of their compounds, so one that has been made can seem unstable, most of all where that element is among its competing phases.", "r²SCAN can give a metal moments that are too large, or that the real one lacks, and can choose the wrong order.", "r²SCAN's large moments on Cr made several metals' volumes over 5% too large in our tests."], "structure": {"cell": {"a": 5.842}, "sites": [["Cr", "4a", 0, 0, 0], ["Cr", "4c", 0.25, 0.25, 0.25], ["Mn", "4b", 0.5, 0.5, 0.5], ["Co", "4d", 0.75, 0.75, 0.75]], "relaxed_in": "r²SCAN", "starting_structure": "a calculated one from the Open Quantum Materials Database"}, "values": {"unscreened_plasma_energy_of_free_electrons_eV": 2.08, "lowest_plasmon_eV": 9.22, "interband_onset_eV": null, "reflectance_percent": {"450 nm": 57, "550 nm": 57, "633 nm": 56, "650 nm": 56}, "permittivity_at_633_nm": {"ε1": 13, "ε2": 31}, "interband_ε2": {"0.5 eV": 60, "0.75 eV": 19, "1 eV": 17, "1.25 eV": 27, "1.5 eV": 24, "2 eV": 31, "3 eV": 27, "5 eV": 8.4}, "colour_CIELAB": {"L*": 80, "a*": 0, "b*": 0, "C*": 0}, "sunlight_absorbed_by_an_opaque_piece_percent": 45, "daylight_through_a_10_nm_film_percent": 14, "absorption_of_a_small_sphere_in_water_um2_per_um3": {"400 to 700 nm": 8.3, "700 to 1350 nm": 2.7}, "mean_interband_ε2_from_800_to_2500_nm": 26}, "ground_state": {"method": "r²SCAN", "program": "dft", "energy_above_hull_meV_per_atom": 120, "magnetic_order": "ferrimagnetic"}, "notes_on_the_results": {"notes": ["The mean ε₁ first rises through zero at 0.19 eV, but with an ε₂ of 86 that is too damped to count as a plasmon. The lowest zero that is sharp, or has little loss, is the plasmon at 9.22 eV.", "Up to 8 eV, the mean ε₂ of the transitions between bands has local peaks of 33 at 1.8 eV, 22 at 4.2 eV and 4.4 at 7.8 eV. It is already over 1 at 0.3 eV, the lowest energy that is looked at, so no onset is given. A clear window, in which it stays under 1 just above the plasmon, is looked for only where the plasmon lies under 5 eV.", "Between 0.5 and 5 eV, a small sphere of it in water absorbs with its most prominent peak at 3.92 eV, where its cross-section for each volume is 27 μm² per μm³ and ε is −1.4 + 15i. By 5 eV that cross-section has risen further, to 56. The sphere's plasmon needs ε₁ near −3.5 and a small ε₂."]}, "run_times": {"this_property": ["r²SCAN single point with independent-particle optics (4 atoms, 16×16×16 k-mesh, 70 bands, k·p interpolation between the k-points, spin-polarised): 2.5 min on 4 vCPUs (Intel Xeon)."]}}